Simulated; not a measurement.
{"formula": "Ca5Al5Bi", "space_group": "P-6m2", "property": "optical response and colour of a metal", "method": {"name": "r²SCAN", "program": "dft", "known_error": "In our tests on 21 metals, its reflectance near 633 nm missed the measured one by 4 percentage points in the median, but by 19 to 28 in copper, TiN and AuAl₂, and in an earlier test by 38 in VN."}, "notes": ["The spectrum is that of independent particles, without local fields or spin–orbit coupling. The free electrons' damping isn't calculated, but taken as 0.1 eV. The transitions between bands are smeared by 0.1 eV, and their lifetimes, which would smooth peaks and dips, are left out.", "A reflectance is a flat surface's at normal incidence, and the colour is that of its mirror reflection in daylight. They and ε are means over polarisations. The film is free-standing and has that mean ε, and the sunlight is AM1.5G. The sphere is far smaller than the wavelength, and a value for a range is a mean over photon energy. The dip is the lowest clear local minimum from 390 to 750 nm, and its place is only rough."], "caution": "Some of these results are doubtful; see the notes after them.", "structure": {"cell": {"a": 5.588, "c": 10.434}, "sites": [["Ca", "1a", 0, 0, 0], ["Ca", "2h", "1/3", "2/3", 0.3295], ["Ca", "2i", "2/3", "1/3", 0.2072], ["Al", "2g", 0, 0, 0.296], ["Al", "3k", 0.8286, 0.1714, 0.5], ["Bi", "1c", "1/3", "2/3", 0]], "relaxed_in": "r²SCAN", "starting_structure": "a calculated one, made by putting other elements into a structure from the Materials Project or the Crystallography Open Database and relaxing it with the learned potential PET-OMat"}, "values": {"unscreened_plasma_energy_of_free_electrons_eV": null, "polarisation_of_plasmon_and_onset": "none, as they are those of the mean ε", "lowest_plasmon_eV": null, "interband_onset_eV": null, "reflectance_percent": {"450 nm": 56, "550 nm": 54, "633 nm": 58, "650 nm": 58}, "permittivity_at_633_nm": {"ε1": -2.3, "ε2": 25}, "dip_in_reflectance": {"wavelength_nm": 510, "reflectance_percent": 53}, "interband_ε2": {"0.5 eV": 35, "0.75 eV": 33, "1 eV": 38, "1.25 eV": 31, "1.5 eV": 27, "2 eV": 23, "3 eV": 14, "5 eV": 5.6}, "plasmonic_quality_−ε1/ε2_at_633_nm": 0.09, "colour_CIELAB": {"L*": 79, "a*": 3, "b*": -1, "C*": 3}, "sunlight_absorbed_by_an_opaque_piece_percent": 44, "daylight_through_a_10_nm_film_percent": 23, "width_of_hyperbolic_range_eV": 0.0, "absorption_of_a_small_sphere_in_water_um2_per_um3": {"400 to 700 nm": 15, "700 to 1350 nm": 4.3}, "mean_interband_ε2_from_800_to_2500_nm": 33}, "ground_state": {"method": "r²SCAN", "program": "dft", "energy_above_hull_meV_per_atom": 29, "magnetic_order": "none"}, "notes_on_the_results": {"notes": ["In this method it is a semimetal, whose few free carriers depend on how the Fermi level is smeared. Their plasma energy comes out about 1.3 eV (1.4 across c and 0.8 along c), which is too rough to count as a value, and the plasmon gets none either.", "Up to 8 eV, the mean ε₂ of the transitions between bands has a local peak of 38 at 1.0 eV. It is already over 1 at 0.3 eV, the lowest energy that is looked at, so no onset is given.", "At 633 nm, depending on the polarisation, it reflects 55% across c and 64% along c, a contrast of 9 points.", "The absorption of a small sphere of it in water has no strong, clear peak between 0.5 and 5 eV, but rises to 95 μm² per μm³ by 5 eV. The sphere's plasmon needs ε₁ near −3.5 and a small ε₂.", "From 2.37 eV to 2.51 eV, ε₁ is negative for one polarisation and positive for another, and that is the widest of several such stretches. But to count as hyperbolic it has to be larger in size than ε₂ in both, and no such range is 0.05 eV wide. Within that stretch it comes nearest at 2.44 eV, where ε is 0.55 + 18i across c and −4.1 + 18i along c."]}, "run_times": {"this_property": ["r²SCAN single point with independent-particle optics (11 atoms, 320 k-points, 144 bands, k·p interpolation between the k-points): 1.8 min on 4 vCPUs (AMD EPYC)."]}}